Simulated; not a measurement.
{"formula": "CoTe", "space_group": "P6_3/mmc", "property": "altermagnetism and spin splitting", "method": {"name": "r²SCAN", "program": "dft", "known_error": "Its classing of a given order agreed with a second analysis for all 137 antiferromagnets in our tests, so it is as sure as the calculated order and structure."}, "notes": ["The values leave out spin–orbit coupling.", "The remaining notes are on the crystal's structure and ground state.", "A non-collinear magnetic order, of which none was calculated, may be lower.", "r²SCAN can give a metal moments that are too large, or that the real one lacks, and can choose the wrong order.", "r²SCAN puts the magnetic metals Cr, Fe and Co too low in energy beside many of their compounds, so this crystal's energy above the hull may be too high."], "caution": "The crystal's structure or ground state is in some doubt; see the notes after the results.", "values": {"is_altermagnet": false, "largest_spin_moment_within_a_sphere_μB": 1.53, "best_other_order_less_best_altermagnet_meV_per_magnetic_atom": -170}, "structure": {"cell": {"a": 4.019, "c": 5.336}, "sites": [["Co", "2a", 0, 0, 0], ["Te", "2c", "1/3", "2/3", 0.25]], "relaxed_in": "r²SCAN", "starting_structure": "a calculated one from the Materials Project"}, "ground_state": {"method": "r²SCAN", "program": "dft", "energy_above_hull_meV_per_atom": 86, "magnetic_order": "antiferromagnetic"}, "notes_on_the_results": {"notes": ["In the calculated order, spins are opposed in all of the Co–Co pairs at 2.67 Å. The real crystal's pattern can be another.", "It isn't an altermagnet, since a translation takes one spin's atoms to the other's, which makes the two spins' bands the same at every k-point. Of the orders that were searched, the best altermagnet lies 170 meV per Co higher. That compares the best order of each sort on the structure and k-points of the search's rougher runs, and so leaves out what each gains by relaxing.", "The remaining notes are on the crystal's structure and ground state.", "In its magnetic order, a distortion strains the crystal by up to 1.2% and shifts atoms by up to 0.04 Å, which is averaged out in the structure that is given."]}}